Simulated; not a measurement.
{"formula": "CaB2C2", "space_group": "I4/mcm", "property": "point defect", "of": {"defect": "C on B's site"}, "method": {"name": "r²SCAN supercell at one k-point, searched from several starting structures in PBEsol, corrected for its size, and set against HSE06's band edges", "program": "VASP 6.6.1, with our DFT code for the band edges and the permittivity, and pydefect 0.10.1 for the correction", "known_error": "This sort of defect wasn't checked systematically, but donors' levels deeper than 0.1 eV were 0.4 eV from measured ones on average, and anion vacancies' 0.6 eV; formation energies were 0.5 eV off for Schottky and Frenkel pairs, nearly all in halides, and a like calculation of neutral oxygen vacancies was 0.8 eV off."}, "notes": ["Charges from +1 to −1 were calculated, in a supercell of 80 atoms whose images lie 10.6 Å apart. There, at one mean-value k-point, away from Γ, VASP relaxed eight defect structures with PBEsol, and then, with r²SCAN, the best at each charge that the defect held. A relaxation stops, often at its first step in the second functional, once it is predicted to gain under 4 meV more in the first or 8 meV in the second, and that gain is counted. One that runs out of steps may have up to 50 meV left. The size correction (after Kumagai and Oba) uses a static permittivity of 16 to 20 by axis.", "Only the nearest neighbours are listed, so longer bonds may be left out."], "caution": "Some of these results are doubtful; see the notes after them.", "values": {"host_band_gap_eV": 1.0, "stable_charges": [1, 0], "transition_levels": [{"charges": "+1/0", "above_valence_band_eV": 0.97, "below_conduction_band_eV": 0.03, "kind": "shallow donor"}], "formation_energy_with_fermi_level_at_valence_band_top_eV": {"+1": -0.35, "0": 0.62}, "formation_energy_with_fermi_level_in_mid_gap_eV": 0.14, "growth_for_these_energies": {"favours_the_defect": "most", "chemical_potentials_from_elements_at_0_K_eV": {"C": -0.05, "B": -0.72}, "in_equilibrium_with": ["solid Ca₂C₃ from our own calculations", "solid CaB₂C₄ from our own calculations"]}, "opposite_growth": {"chemical_potentials_from_elements_at_0_K_eV": {"C": -0.42, "B": -0.5}, "in_equilibrium_with": ["solid CaB₄ from the Materials Project"], "adds_to_formation_energy_eV": 0.58}}, "structure": {"cell": {"a": 5.346, "c": 7.391}, "sites": [["Ca", "4a", 0, 0, 0.25], ["B", "8h", 0.1385, 0.6385, 0], ["C", "8h", 0.3404, 0.8404, 0]], "relaxed_in": "r²SCAN", "starting_structure": "a calculated one from the Materials Project"}, "ground_state": {"method": "r²SCAN", "program": "our DFT code", "energy_above_hull_meV_per_atom": 0, "magnetic_order": "none"}, "notes_on_the_results": {"notes": ["Aligned by the mean electrostatic potential, HSE06's valence-band top lies 0.26 eV below r²SCAN's, and its conduction-band bottom 0.05 eV above r²SCAN's, whose gap is 0.68 eV with the supercell's settings. Unless it is said below, a deep level stays put while those edges move, so its depth changes by that edge's shift.", "The level (+1/0) is shallow: no deeper state of its electron was found by a search that began in PBEsol, and a hydrogen-like model with a calculated band mass of 0.64 free-electron masses binds it by roughly 0.025 eV.", "At a charge of +1, it has 3 C at 1.43 to 1.53 Å, where B had 3 C at 1.53 to 1.60 Å.", "At a charge of −1 the extra electrons spread widely from each of the search's usual starting structures that settled in PBEsol, whose conduction band lies too low. So four distorted starting structures were relaxed again at a k-point where that band lies 0.34 eV higher. None gave a settled structure with those electrons localised in the gap. A DX centre isn't ruled out.", "With the Fermi level less than 0.35 eV above the valence-band top its energy is below zero, so it would form until it had pushed the Fermi level back.", "The remaining notes are on the crystal's structure and ground state.", "At its size, the gap in r²SCAN is typically 20 to 40% too narrow, by our tests, and can be under half the real one."]}, "run_times": {"this_property": ["Our DFT code, r²SCAN single point (10 atoms, 5×5×5 k-mesh): 6 s on 4 vCPUs (AMD EPYC).", "Our DFT code, HSE06 single point with band energies (10 atoms, 5×5×5 k-mesh, bands at 6 k-points): 40 s on 16 vCPUs (AMD EPYC).", "Our DFT code, r²SCAN single point with band energies (10 atoms, 6×6×6 k-mesh, bands at 4 k-points): 8 s on 4 vCPUs (AMD EPYC).", "Our DFT code, r²SCAN DFPT Γ-point phonons, permittivity and Born charges with their ground state (10 atoms, 192 k-points, 9×9×9 k-mesh for the density and further k-points of its own for the field's response): 22 s on 16 vCPUs (AMD EPYC).", "pydefect, finite-size charge corrections, 7 runs: 2 s each on 4 vCPUs (AMD EPYC), summing to 14 s.", "Its runs, timed or not, include those on the perfect crystal, and any on an element, but not those behind its hull of competing phases."]}}